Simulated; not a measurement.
{"property": "how strain changes a hop's barrier", "host": "β-Si3N4", "formula": "Si3N4", "defect": "an interstitial La", "symbol": "La_i", "method": "Plane-wave PAW DFT, in a supercell of 168 sites with one k-point away from Γ, Gaussian smearing of 0.01 eV and no symmetry, at 0 K and without vibrations, dispersion or spin–orbit coupling. The starts are the lowest form and the highest saddle of the lowest path for long-range travel that a search with elastic bands had found in r²SCAN, without strain and with an older build. r²SCAN relaxed the atoms to 0.005 eV/Å without strain, and to 0.01 at each strain of the series. The saddle, to twice those forces, came from a minimum-mode search that tested its curvature and order once but not its ends, and was mostly followed by relaxations across that mode and our own Newton steps along it. HSE06 and PBEsol each moved the atoms again, without strain. Each method has its own lattice and elastic constants, and its cutoff's middle is 570 eV in r²SCAN, 510 eV in HSE06 and 510 eV in PBEsol. Each relaxed cell was searched for lower electronic states. A strained one starts from the unstrained structure and magnetic order, so another form may come lower under strain. Dipoles come from the stress less the perfect supercell's, averaged over the defect's own symmetry. Charged formation energies have Kumagai and Oba's correction, with r²SCAN's static permittivity and its slope in the strain. Their dipoles take the band edge's own slope, in place of the program's estimated offset. A barrier is a plain difference of energies.", "known_error": "This kind missed its check against measurements. The main methods missed five measured migration volumes, all small, by 93% of their mean size on average. Only one was in a host with a gap, germanium, where r²SCAN has the right sign but over twice the size. No saddle's anisotropy was checked. A migration volume can depend on the supercell's size, mostly in oxides and Ge. In r²SCAN a larger supercell changed 13 of 77 migration volumes by over 10% and 0.5 Å³, with a median of 19% among those. Ten of them were among the 32 in oxides, and two among the five in Ge.", "definitions": "Strain and stress are positive in tension. The conventional cell's a lies along x and its b in the plane of x and y, and tensors are listed as xx, yy, zz, yz, xz and xy. The elastic dipole is minus the formation energy's slope in the strain, with the atoms' chemical potentials fixed. The relaxation volume is that energy's slope in the pressure, where 1 Å³ is 6.24 meV/GPa. It's the crystal's change of volume at a fixed number of sites. An atom's listed neighbours are only its nearest, and may leave out bonds that are over about a tenth longer. A charged defect's values depend on where its electrons go, and have the Fermi level tied to the valence band's top unless they name the conduction band. Where a strain splits either edge, dipoles and slopes take its mean. The barrier is the saddle's energy over the lowest form's, which needn't lie beside it, and leaves out the defect's formation. The migration dipole is the saddle's less the mean over the lowest form's orientations, and a positive migration volume means that pressure raises the barrier. Under biaxial strain the crystal is a film on the named plane with a free face, and under uniaxial stress a bar along the named direction with free sides, both by linear elasticity.", "notes": ["This charge needn't be the stable one at a given Fermi level.", "Without strain, one such path runs only along one line, or any equivalent one, and the search found none as low that spreads further."], "host_crystal": {"space_group": "P6_3/m", "a_b_c_Å": {"r²SCAN": [7.605, 7.605, 2.906], "HSE06": [7.598, 7.598, 2.903], "PBEsol": [7.624, 7.624, 2.91]}, "volume_per_atom_Å3": {"r²SCAN": 10.4, "HSE06": 10.36, "PBEsol": 10.46}, "bulk_modulus_GPa": {"r²SCAN": 254, "HSE06": 257, "PBEsol": 241}, "elastic_constants_in_r²SCAN_GPa": {"C11": 436, "C12": 197, "C13": 113, "C33": 569, "C44": 109, "C66": 120}, "band_gap_eV": {"r²SCAN": 4.99, "HSE06": 5.78, "PBEsol": 4.18}, "gap_under_pressure_meV_per_GPa": {"r²SCAN": 14.4, "HSE06": 13.8, "PBEsol": 13.3}}, "lowest_form": {"charge": 3, "net_spin_μB": 0, "structure_in_r²SCAN": {"point_group_within_0.1_Å": "-6", "in_words": "One La lies between the sites, with 3 N at 2.45 Å, 6 N at 2.73 Å, 3 Si at 2.85 to 2.86 Å and 6 Si at 3.14 Å.", "nearest_atoms_Å": ["La 0.00 0.00 0.00", "N 2.44 -0.17 0.00", "N -1.08 2.20 0.00", "N -1.37 -2.03 0.00", "N -2.33 0.19 -1.41", "N 1.32 1.92 -1.41", "N 1.00 -2.11 -1.41", "N -2.33 0.19 1.41", "N 1.32 1.92 1.41", "N 1.00 -2.11 1.41", "Si -2.59 1.20 0.00", "Si 2.34 1.64 0.00", "Si 0.25 -2.84 0.00", "Si 2.52 -1.17 -1.48", "Si -0.24 2.76 -1.48", "Si -2.27 -1.59 -1.48", "Si 2.52 -1.17 1.48", "Si -0.24 2.76 1.48", "Si -2.27 -1.59 1.48"]}, "Bader_charges_and_volumes_in_r²SCAN": "La +1.94 e and 17.4 Å³; the perfect host's N -2.41 e and 15.9 Å³; the perfect host's Si +3.22 e and 3.1 Å³", "elastic_dipole_eV": {"r²SCAN": [22.8, 22.8, -2.5, 0.0, 0.0, 0.0], "HSE06": [22.0, 22.0, -3.1, 0.0, 0.0, 0.0], "PBEsol": [19.5, 19.5, -3.1, 0.0, 0.0, 0.0]}, "relaxation_volume_Å3": {"r²SCAN": 9.5, "HSE06": 8.9, "PBEsol": 8.4}, "relaxation_volume_with_the_Fermi_level_at_the_conduction_band_Å3": {"r²SCAN": 16.4, "HSE06": 15.6, "PBEsol": 14.7}}, "saddle": {"charge": 3, "net_spin_μB": 0, "structure_in_r²SCAN": {"point_group_within_0.1_Å": "-3", "in_words": "One La lies between the sites, with 6 N at 2.52 Å, 6 Si at 2.93 Å and 6 Si at 3.49 Å.", "nearest_atoms_Å": ["La 0.00 0.00 0.00", "N -1.36 -2.01 -0.69", "N -2.42 0.17 0.69", "N 1.36 2.01 0.69", "N 2.42 -0.17 -0.69", "N -1.06 2.18 -0.69", "N 1.06 -2.18 0.69", "Si 0.25 -2.83 -0.74", "Si 2.57 -1.20 0.74", "Si -0.25 2.83 0.74", "Si -2.57 1.20 -0.74", "Si 2.32 1.63 -0.74", "Si -2.32 -1.63 0.74", "Si -2.46 1.15 2.19", "Si -2.23 -1.55 -2.19", "Si 2.46 -1.15 -2.19", "Si 2.23 1.55 2.19", "Si -0.23 2.71 -2.19", "Si 0.23 -2.71 2.19"]}, "Bader_charges_and_volumes_in_r²SCAN": "La +1.96 e and 17.5 Å³", "elastic_dipole_eV": {"r²SCAN": [23.3, 23.3, -4.9, 0.0, 0.0, 0.0], "HSE06": [22.7, 22.7, -5.6, 0.0, 0.0, 0.0], "PBEsol": [20.0, 20.0, -5.5, 0.0, 0.0, 0.0]}, "relaxation_volume_Å3": {"r²SCAN": 9.2, "HSE06": 8.7, "PBEsol": 8.1}, "relaxation_volume_with_the_Fermi_level_at_the_conduction_band_Å3": {"r²SCAN": 16.1, "HSE06": 15.3, "PBEsol": 14.5}}, "hop": {"largest_moves_between_its_ends": "La by (0.0, 0.0, -1.4) Å", "barrier_eV": {"r²SCAN": 0.27, "HSE06": 0.32, "PBEsol": 0.27}, "migration_dipole_eV": {"r²SCAN": [0.5, 0.5, -2.4, 0.0, 0.0, 0.0], "HSE06": [0.6, 0.6, -2.5, 0.0, 0.0, 0.0], "PBEsol": [0.5, 0.5, -2.4, 0.0, 0.0, 0.0]}, "migration_volume_Å3": {"r²SCAN": -0.3, "HSE06": -0.2, "PBEsol": -0.3}, "slopes_of_the_barrier": {"meV_per_%_of_biaxial_strain": {"(0 0 1)": {"r²SCAN": -19, "HSE06": -23, "PBEsol": -20}}, "meV_per_%_of_strain_under_uniaxial_stress": {"[1 0 0]": {"r²SCAN": -6, "HSE06": -7, "PBEsol": -6}}}, "classical_rates_with_an_assumed_prefactor_of_1e13_per_s": {"at_400_°C": {"log10_of_hops_per_s": {"r²SCAN": 11.0, "HSE06": 10.6, "PBEsol": 11.0}, "factor_at_1_GPa_of_pressure": {"r²SCAN": 1.0, "HSE06": 1.0, "PBEsol": 1.0}, "range_of_the_methods_in_decades": 0.4}, "at_1000_°C": "A method's barrier is under 3 kT, so such a rate doesn't apply."}}, "agreement_of_the_methods": "Each of the defect's volumes and slopes has 3 methods. Of the 5 that aren't close to zero, they agree on every sign, and their range is a median 12% of the largest size.", "series_in_r²SCAN": {"hydrostatic_pressure": {"volume_change_%": [-1.5, 0.0, 1.5], "pressure_GPa": [3.93, 0.0, -3.69], "lowest_form": {"mean_distance_from_La_to_its_9_nearest_N_Å": [2.624, 2.635, 2.646]}, "saddle": {"mean_distance_from_La_to_its_6_nearest_N_Å": [2.517, 2.525, 2.532]}, "barrier_eV": [0.259, 0.266, 0.272]}, "biaxial_strain_on_(0 0 1)": {"strain_%": [-2.0, -1.0, 0.0, 1.0, 2.0], "stress_GPa": [-12.22, -6.0, 0.0, 5.76, 11.26], "volume_change_per_unit_strain": 1.6, "lowest_form": {"mean_distance_from_La_to_its_9_nearest_N_Å": [2.601, 2.618, 2.635, 2.651, 2.668]}, "saddle": {"mean_distance_from_La_to_its_6_nearest_N_Å": [2.497, 2.51, 2.525, 2.539, 2.554]}, "barrier_eV": [0.305, 0.285, 0.266, 0.247, 0.229]}, "uniaxial_stress_along_[1 0 0]": {"strain_%": [-1.0, 0.0, 1.0], "stress_GPa": [-3.38, 0.0, 3.43], "volume_change_per_unit_strain": 0.46, "lowest_form": {"mean_distance_from_La_to_its_9_nearest_N_Å": [2.63, 2.635, 2.64]}, "saddle": {"mean_distance_from_La_to_its_6_nearest_N_Å": [2.52, 2.525, 2.529]}, "barrier_eV": [0.272, 0.266, 0.261]}}, "run_times": ["r²SCAN relaxation and search for lower states of the perfect supercell, in the DFT code (168 atoms): 95 s on 8 vCPUs (AMD EPYC).", "r²SCAN relaxation and search for lower states, in the DFT code (169 atoms): 166 s on 8 vCPUs (AMD EPYC).", "r²SCAN relaxations and searches for lower states under strain of the perfect supercell, in the DFT code, 3 runs (168 atoms): 158 to 314 s each on 8 vCPUs (AMD EPYC).", "r²SCAN relaxations and searches for lower states under strain, in the DFT code (169 atoms): 864 s on 8 vCPUs (AMD EPYC).", "r²SCAN saddle search and search for lower states, in the DFT code (169 atoms): 624 s on 8 vCPUs (AMD EPYC).", "r²SCAN saddle searches and searches for lower states under strain, in the DFT code (169 atoms): 878 s on 8 vCPUs (AMD EPYC).", "HSE06 relaxation and search for lower states of the perfect supercell, in the DFT code (168 atoms): 25 s on one H200.", "HSE06 relaxation and search for lower states, in the DFT code (169 atoms): 22 s on one H200.", "HSE06 saddle search and search for lower states, in the DFT code (169 atoms): 23 s on one H200.", "PBEsol relaxation and search for lower states of the perfect supercell, in the DFT code (168 atoms): 61 s on 8 vCPUs (AMD EPYC).", "PBEsol relaxation and search for lower states, in the DFT code (169 atoms): 56 s on 8 vCPUs (AMD EPYC).", "PBEsol saddle search and search for lower states, in the DFT code (169 atoms): 74 s on 8 vCPUs (AMD EPYC)."]}